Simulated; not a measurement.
{"formula": "CsKMnBr4", "space_group": "P2_1/m", "property": "effective masses", "method": {"name": "r²SCAN+U+rVV10 without spin–orbit coupling or phonons, as the bare bands' conductivity masses, averaged over each edge's carriers at 300 K", "program": "The DFT code and BoltzTraP2 26.3.1", "known_error": "We have no test on magnets, whose masses depend strongly on the functional and the U."}, "notes": ["A carrier's mass is the harmonic mean over directions.", "The distance to the next band is the least at one k-point, among the states within 0.1 eV of the edge.", "The moments are held in their order, which a real crystal may have lost at 300 K. Another order, even of nearly the same energy, can halve or double a heavy mass.", "Values are capped at 50 mₑ. A heavier mass is only rough, and the interpolation's noise can make it far too light.", "These masses can depend strongly on the U, and with the same U two codes differed by a quarter in one of our tests. Real carriers in such a crystal may hop as small polarons, which are left out.", "The remaining notes are on the crystal's structure and ground state.", "In our tests on five chlorides and bromides, the gap in r²SCAN with a U was up to 1.5 eV too narrow.", "r²SCAN+U+rVV10 can choose the wrong magnetic order, or give one to a crystal that really has none."], "structure": {"cell": {"a": 6.941, "b": 7.545, "c": 10.192, "beta": 111.55}, "sites": [["Cs", "2e", 0.2053, 0.25, 0.4182], ["K", "2e", 0.3012, 0.25, 0.9624], ["Mn", "2e", 0.6956, 0.25, 0.7976], ["Br", "2e", 0.9042, 0.25, 0.6453], ["Br", "2e", 0.8954, 0.25, 0.0571], ["Br", "4f", 0.543, 0.0104, 0.2543]], "relaxed_in": "r²SCAN+U+rVV10 (U = 1.7 eV on Mn)", "starting_structure": "a calculated one from the Alexandria database"}, "values": {"electron_mass_mₑ": 0.48, "electron_masses_by_direction_mₑ": {"along b": 0.42, "at 22° from [101]": 0.46, "along [10−1]": 0.56}, "electron_density_of_states_mass_mₑ": 0.45, "effective_density_of_conduction_states_at_300_K_per_cm3": 7.5e+18, "conduction_bottom_at": "Γ", "distance_to_the_next_conduction_band_of_its_spin_eV": 0.19, "hole_mass_mₑ": 1.5, "hole_masses_by_direction_mₑ": {"along b": 0.5, "along a": 30, "normal to the ab plane": "over 50"}, "hole_density_of_states_mass_mₑ": 4.7, "effective_density_of_valence_states_at_300_K_per_cm3": 2.6e+20, "valence_top_at": "Γ", "distance_to_the_next_valence_band_of_its_spin_eV": 0.22}, "ground_state": {"method": "r²SCAN+U+rVV10", "program": "dft", "energy_above_hull_meV_per_atom": 43, "magnetic_order": "antiferromagnetic"}, "notes_on_the_results": {"notes": ["Holes, whose edge lies at Γ: 0.50 mₑ along b, 29.8 along a and 3400 normal to the ab plane, with a harmonic mean of 1.47. Their density-of-states mass, with all bands and valleys, is 4.72 mₑ. At the edge's own wavevector, the next band of its spin lies 0.33 eV lower. Among the states within 0.1 eV of the edge, that vertical distance falls to about 0.22 eV."]}, "run_times": {"this_property": ["r²SCAN+U+rVV10 single point with band energies, 5 runs (14 atoms, 80 k-points, spin-polarised): from 51 s (bands at 39 k-points) to 2.6 min (bands at 320 k-points) on 16 vCPUs (Intel Xeon), summing to 8.8 min.", "BoltzTraP2, band interpolation and Boltzmann transport (14 atoms, 14 bands, 445 irreducible k-points): 7 s on 4 vCPUs (Intel Xeon).", "Together these used 2.3 vCPU-hours."]}}